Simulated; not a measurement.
{"formula": "Na2Pb3S4", "space_group": "C2/m", "property": "effective masses", "method": {"name": "r²SCAN+rVV10 without spin–orbit coupling or phonons, as the bare bands' conductivity masses, averaged over each edge's carriers at 300 K", "program": "The DFT code and BoltzTraP2 26.3.1", "known_error": "Without spin–orbit coupling, masses in compounds of Tl, Pb, Bi, Po or At can be far off, and in our tests on two lead chalcogenides were about four times the measured ones or more."}, "notes": ["A carrier's mass is the harmonic mean over directions.", "The distance to the next band is the least at one k-point, among the states within 0.1 eV of the edge.", "Spin–orbit coupling on its heavy atoms can change the masses markedly.", "Coordinates of k are in the reciprocal axes of the conventional cell.", "The remaining notes are on the crystal's structure and ground state.", "Without spin–orbit coupling, the gap in r²SCAN+rVV10 of a compound of Pb, Bi or Po can be far wider than the real one, as it is in PbTe and Bi₂Te₃.", "With spin–orbit coupling a gap in r²SCAN+rVV10 is usually too narrow, so it needn't be nearer the real one than the gap without."], "structure": {"cell": {"a": 13.83, "b": 4.224, "c": 10.797, "beta": 129.23}, "sites": [["Na", "4i", 0.3655, 0, 0.6401], ["Pb", "2a", 0, 0, 0], ["Pb", "4i", 0.175, 0, 0.7804], ["S", "4i", 0.245, 0, 0.3205], ["S", "4i", 0.395, 0, 0.0795]], "relaxed_in": "r²SCAN+rVV10", "starting_structure": "a calculated one from the Alexandria database"}, "values": {"electron_mass_mₑ": 0.49, "electron_masses_by_direction_mₑ": {"at 19° from the normal to the bc plane": 0.2, "at 19° from c": 1.5, "along b": 3.5}, "electron_density_of_states_mass_mₑ": 1.0, "effective_density_of_conduction_states_at_300_K_per_cm3": 2.6e+19, "conduction_bottom_at": "zone-boundary point k = (0, 0, 0.5)", "distance_to_the_next_conduction_band_eV": 0.71, "hole_mass_mₑ": 0.92, "hole_masses_by_direction_mₑ": {"along b": 0.58, "at 6° from a": 0.82, "at 6° from the normal to the ab plane": 3.1}, "hole_density_of_states_mass_mₑ": 2.2, "effective_density_of_valence_states_at_300_K_per_cm3": 8e+19, "valence_top_at": "near k = (0.91, 0, −0.32)", "distance_to_the_next_valence_band_eV": 0.29}, "ground_state": {"method": "r²SCAN+rVV10", "program": "dft", "energy_above_hull_meV_per_atom": 40, "magnetic_order": "none"}, "run_times": {"this_property": ["r²SCAN+rVV10 single point with band energies, 6 runs (9 atoms, 48 k-points): from 3 s (bands at 64 k-points) to 12 s (bands at 320 k-points) on 16 vCPUs, summing to 40 s.", "r²SCAN+rVV10 single point with band energies (9 atoms, 48 k-points, bands at 1 k-point): 7 s on 4 vCPUs (Intel Xeon).", "BoltzTraP2, band interpolation and Boltzmann transport (9 atoms, 4 bands, 681 irreducible k-points): 24 s on 4 vCPUs (Intel Xeon).", "Together these used 13 vCPU-minutes."]}}